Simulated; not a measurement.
{"formula": "TaMnRuIr", "space_group": "F-43m", "property": "orbital make-up of the electronic states", "method": {"name": "r²SCAN, with Löwdin's projections of the states", "program": "our DFT code", "known_error": "In our tests on 61 crystals, our DFT code and VASP agreed within 0.05 eV on a centre and 1 point on a share nine times in ten, but another choice of orbitals often changes a share by 10 to 60% of itself, and typically moves a centre by 0.1 eV, or by 0.3 for an early metal's d and 0.7 for a metal's p."}, "notes": ["Our DFT code projects the states on free atoms' orbitals, made orthogonal by Löwdin's method, and our own script averages over energy, so counts and shares are approximate.", "A shell's centre is the mean energy of the middle 80% of its filled states, over all its element's atoms, and its marks are the means around their 10% and 90% points. Its count includes its share of the bonds, so a formally empty shell has one too.", "Energies are from the Fermi level, and states are counted down to −12 eV, or −17 for Ta 5d. A shell may have gaps between its marks, so its centre is a mean and needn't be a level. Weight in a distant band can pull a mark far out, and the centre too.", "Densities of states are of both spins, and are converged to about 5%, except beside narrow peaks and in dips. Those at the Fermi level are averaged over about 0.1 eV, so beside a steep edge they take in its tail.", "The rest of the states lies in shells that aren't named, such as most elements' outer s, or in no orbital, as between the atoms. Most metals' empty p shells aren't projected on, so their neighbours' counts and shares take in part of that weight.", "These states are calculated without spin–orbit coupling, which would split Ir 5d and Ta 5d.", "The remaining notes are on the crystal's structure and ground state.", "r²SCAN can give a metal moments that are too large, or that the real one lacks, and can choose the wrong order."], "values": {"filled_shells": {"Ta 5d": {"electrons_per_atom": 3.8, "centre_eV": -3.66, "lower_mark_eV": -5.7, "upper_mark_eV": -1.2}, "Mn 3d": {"electrons_per_atom": 5.5, "centre_eV": -3.04, "lower_mark_eV": -5.1, "upper_mark_eV": -1.2}, "Ru 4d": {"electrons_per_atom": 7.4, "centre_eV": -2.88, "lower_mark_eV": -5.3, "upper_mark_eV": -1.1}, "Ir 5d": {"electrons_per_atom": 8.0, "centre_eV": -3.79, "lower_mark_eV": -5.5, "upper_mark_eV": -1.5}}, "states_at_the_fermi_level_per_eV_per_atom": 0.12, "mean_states_per_eV_per_atom_in_ranges_from_the_fermi_level": {"−1.5 to 0 eV": 0.65, "−0.3 to 0 eV": 0.13, "0 to 0.3 eV": 0.14, "0 to 1.5 eV": 0.73}, "shares_at_the_fermi_level_percent": {"Ta 5d": 28, "Mn 3d": 18, "Ru 4d": 15, "Ir 5d": 10, "the rest": 29}, "states_at_the_fermi_level_per_eV_per_atom_of_its_element": {"Ta 5d": 0.13, "Mn 3d": 0.086, "Ru 4d": 0.072, "Ir 5d": 0.049}}, "structure": {"cell": {"a": 6.214}, "sites": [["Ta", "4a", 0, 0, 0], ["Mn", "4b", 0.5, 0.5, 0.5], ["Ru", "4c", 0.25, 0.25, 0.25], ["Ir", "4d", 0.75, 0.75, 0.75]], "relaxed_in": "r²SCAN", "starting_structure": "a calculated one from the Alexandria database"}, "ground_state": {"method": "r²SCAN", "program": "our DFT code", "energy_above_hull_meV_per_atom": 0, "magnetic_order": "ferromagnetic"}, "notes_on_the_results": {"notes": ["Within 1.5 eV of the Fermi level the density of states, per eV and atom and averaged over about 0.1 eV, is highest (1.36) at +1.10 eV. Within 1.5 eV of the Fermi level it is lowest (0.12) at the Fermi level."]}, "run_times": {"this_property": ["Our DFT code, r²SCAN single point with density of states (4 atoms, 10×10×10 k-mesh, 18×18×18 k-mesh for the density of states, spin-polarised): 48 s on 4 vCPUs (AMD EPYC)."]}}